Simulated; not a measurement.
{"formula": "Cs2In3Cl5", "space_group": "C2/m", "property": "spin–orbit splittings at the band edges", "method": {"name": "r²SCAN with spin–orbit coupling", "program": "dft", "known_error": "In our tests on 11 semiconductors with no atom heavier than tellurium, r²SCAN's split-off energies were typically 5% under the measured ones (in Carrier and Wei, arXiv:cond-mat/0403409), while its gaps are usually too narrow, and its spin splittings have had only one test against measurement (Sakano et al., arXiv:1205.3005)."}, "notes": ["The bands, and so the gap, were made self-consistent with spin–orbit coupling, with no atom moved.", "The crystal has an inversion, which with time reversal keeps every level twofold, so no band's spins are split.", "Coordinates of k are in the reciprocal axes of the conventional cell.", "The remaining notes are on the crystal's structure and ground state.", "The gap of a halide in r²SCAN+rVV10 is typically 25 to 35% too narrow, by our tests."], "caution": "The crystal's structure or ground state is in some doubt; see the notes after the results.", "structure": {"cell": {"a": 16.899, "b": 4.392, "c": 10.373, "beta": 119.79}, "sites": [["Cs", "4i", 0.1455, 0, 0.7621], ["In", "2a", 0, 0, 0], ["In", "4i", 0.3806, 0, 0.6633], ["Cl", "2d", 0, 0.5, 0.5], ["Cl", "4i", 0.2432, 0, 0.3599], ["Cl", "4i", 0.3742, 0, -0.0002]], "relaxed_in": "r²SCAN+rVV10", "starting_structure": "a calculated one from the Alexandria database"}, "values": {"r²SCAN_gap_without_the_coupling_eV": 1.61, "r²SCAN_gap_with_the_coupling_eV": 1.6, "valence_top_at": "near k = (0.01, 0.14, −0.5)", "conduction_bottom_at": "zone-boundary point k = (0.5, 0.5, 0)", "valence_spin_splitting_meV": 0, "valence_spin_splitting_coefficient_α_eV_Å": 0, "conduction_spin_splitting_meV": 0, "conduction_spin_splitting_coefficient_α_eV_Å": 0}, "ground_state": {"method": "r²SCAN+rVV10", "program": "dft", "energy_above_hull_meV_per_atom": 119, "magnetic_order": "none"}, "notes_on_the_results": {"notes": ["Without the coupling, neither edge is a threefold level that lies clear of the other bands, so no split-off energy is given.", "The remaining notes are on the crystal's structure and ground state.", "The crystal's relaxation moved far from the starting structure."]}, "run_times": {"this_property": ["r²SCAN single point, 2 runs (10 atoms): 12 s (36 k-points) and 24 s (120 k-points) on 4 vCPUs (Intel Xeon).", "r²SCAN single point with band energies (10 atoms, 36 k-points, bands at 66 k-points): 8 s on 16 vCPUs (Intel Xeon).", "r²SCAN single point with band energies, 2 runs (10 atoms, 36 k-points): 19 s (bands at 15 k-points) and 25 s (bands at 37 k-points) on 4 vCPUs (Intel Xeon).", "r²SCAN+SOC single point with band energies (10 atoms, 36 k-points, with a search for the band edges over many further k-points): 14 s on 16 vCPUs (Intel Xeon).", "Together these used 11 vCPU-minutes."]}}